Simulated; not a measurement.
{"formula": "AlP", "space_group": "F-43m", "property": "point defect", "of": {"defect": "N on P's site"}, "method": {"name": "HSE06 supercell at one k-point, with the atoms relaxed from where r²SCAN left them after a search in PBEsol, and corrected for its size, with r²SCAN's changes of energy in a larger supercell of 128 atoms", "program": "VASP 6.6.1, with our DFT code for the band gap and the permittivities, and pydefect 0.10.1 for the correction", "known_error": "This sort of defect wasn't checked systematically, but donors' levels deeper than 0.1 eV were 0.3 eV from measured ones on average, and anion vacancies' 0.5 eV; those tests had no larger supercell and no relaxation in the hybrid."}, "notes": ["An electron that might trap itself beside it wasn't sought. Only the nearest neighbours are listed, so longer bonds may be left out.", "The remaining notes are on the crystal's structure and ground state.", "The gap in r²SCAN is typically 20 to 30% too narrow, by our tests."], "structure": {"cell": {"a": 5.479}, "sites": [["Al", "4a", 0, 0, 0], ["P", "4c", 0.25, 0.25, 0.25]], "relaxed_in": "r²SCAN", "starting_structure": "a measured one from the Crystallography Open Database"}, "values": {"host_band_gap_eV": 2.29, "stable_charges": [0], "transition_levels": []}, "ground_state": {"method": "r²SCAN", "program": "our DFT code", "energy_above_hull_meV_per_atom": 0, "magnetic_order": "none"}, "notes_on_the_results": {"notes": ["Charges from +2 to −2 were calculated, in a supercell of 54 atoms whose images lie 11.6 Å apart. There, at one mean-value k-point, away from Γ, VASP relaxed 14 defect structures with PBEsol, and then, with r²SCAN, the best at each charge that the defect held. A relaxation stops, often at its first step in the second functional, once it is predicted to gain under 4 meV more in the first or 8 meV in the second, and that gain is counted. One that runs out of steps may have up to 50 meV left. The size correction (after Kumagai and Oba) uses a static permittivity of 9.5.", "VASP then relaxed the perfect cell and four of the defect's structures in HSE06, on the same lattice. The perfect cell's atoms hardly moved. The valence-band top is the perfect cell's highest level, moved by r²SCAN's step from its k-point to the true top, and the gap of 2.3 eV is HSE06's by our DFT code.", "With r²SCAN, VASP also relaxed the states that are stable or nearly so in a larger supercell, of 128 atoms whose images lie 15.5 Å apart, and corrected them likewise. That changed their energies by −0.19 eV at 0. HSE06 wasn't run in that cell, and its energies at those charges are given the same changes.", "The defect is neutral at every Fermi level, with no level found in the gap. No positive state was found to be stable in the gap. No negative state was found to be stable in the gap.", "Counting from the valence-band top, the study from r²SCAN's energies, in the same gap, has no level in the gap.", "At a charge of 0, it has 4 Al at 2.04 Å, where P had 4 Al at 2.37 Å.", "The defect's own relaxation in HSE06 gained 0.01 eV at +2, 0.00 eV at 0, 0.00 eV at −1 and 0.01 eV at −2."]}, "run_times": {"this_property": ["Our DFT code, r²SCAN single point (2 atoms, 6×6×6 k-mesh): 3 s on 4 vCPUs (Intel Xeon).", "Our DFT code, HSE06 single point with band energies (2 atoms, 6×6×6 k-mesh, bands at 2 k-points): 7 s on 16 vCPUs (Intel Xeon).", "Our DFT code, r²SCAN single point with band energies (2 atoms, 432 k-points, bands at 4 k-points): 3 s on 4 vCPUs (Intel Xeon).", "Our DFT code, r²SCAN DFPT Γ-point phonons, permittivity and Born charges with their ground state (2 atoms, 6×6×6 k-mesh, 6×6×6 k-mesh for the density and further k-points of its own for the field's response): 7 s on 4 vCPUs (Intel Xeon).", "pydefect, finite-size charge corrections, 18 runs: 2 to 3 s each on 4 vCPUs, summing to 37 s.", "Its runs, timed or not, include those on the perfect crystal, and the semilocal search for the defect's structures."]}}